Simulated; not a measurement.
{"formula": "SrNpO4", "space_group": "C2/m", "property": "magnetic ground state among collinear orders", "method": {"name": "r²SCAN", "program": "dft", "known_error": "On compounds of Ce, Yb and the actinides in our tests, it told rightly whether a magnet has a net moment or is an antiferromagnet in 29 of 41, and gave moments to 30 of 43 that have no magnetic order."}, "notes": ["The moments are spins alone, and a site's is that within a sphere whose radius is about 0.4 of its atom's shortest bond.", "A label such as O1 counts that element's sites, in the structure's order.", "The values with spin–orbit coupling rest on a further run, with no atom moved and the spins started along c. All the others leave it out. A small change in an actinide's spin doesn't show that the coupling matters little.", "A partly filled 5f shell has several states in r²SCAN, and a calculation can end in one that is up to 0.1 eV per atom above the lowest, with another gap and another ranking of the magnetic orders. An order of the 5f electrons can distort a crystal far more here than it really does: in our tests it strained a cubic one by 3.5%.", "The moments on neptunium are the spins alone, without the orbital moment, which opposes the spin and is usually as large or larger. The real moments on neptunium, and their order, may be quite different, or they may vanish.", "r²SCAN puts the filled 5f levels of neptunium too high and the empty ones too low, so the real gap may be much wider than r²SCAN's, as it was by 1.5 to 2 eV in our tests of three dioxides.", "With spin–orbit coupling a gap in r²SCAN is usually too narrow, so it needn't be nearer the real one than the gap without."], "caution": "Some of these results are doubtful; see the notes after them.", "values": {"magnetic_order": "ferromagnetic", "kind_of_order_is_decided_in_this_method": false, "net_moment_μB_per_formula_unit": 1.0, "magnetisation_T": 0.14, "site_moments_μB": {"Np": 0.97, "O1": -0.06, "O2": -0.05}, "with_spin_orbit": {"sizes_of_spin_moments_μB": {"Np": 0.89}, "net_spin_moment_μB_per_formula_unit": 0.94}, "without_it_on_the_same_k_points": {"sizes_of_spin_moments_μB": {"Np": 0.97}, "net_spin_moment_μB_per_formula_unit": 1.0}, "list_of_orders_from_another_structure_or_filling": [{"order": "parallel spins with another filling of the orbitals", "energy_meV_per_magnetic_atom": -49}, {"order": "spins opposed in 2/3 of the Np–Np pairs at 3.91 Å, 2/3 at 6.55 Å and 1/3 at 6.78 Å", "energy_meV_per_magnetic_atom": -46}, {"order": "spins opposed in 2/3 of the Np–Np pairs at 3.91 Å, half at 6.55 Å and 1/3 at 6.78 Å", "energy_meV_per_magnetic_atom": -46}, {"order": "spins opposed in 2/3 of the Np–Np pairs at 3.91 Å, 1/3 at 6.55 Å and 1/3 at 6.78 Å", "energy_meV_per_magnetic_atom": -46}, {"order": "parallel spins", "energy_meV_per_magnetic_atom": 0}]}, "structure": {"cell": {"a": 6.377, "b": 4.258, "c": 6.509, "beta": 109.95}, "sites": [["Sr", "2a", 0, 0, 0], ["Np", "2d", 0, 0.5, 0.5], ["O", "4i", 0.1539, 0, 0.4215], ["O", "4i", 0.4146, 0, 0.1816]], "relaxed_in": "r²SCAN", "starting_structure": "a calculated one, made by putting other elements into a structure from the Materials Project or the Crystallography Open Database and relaxing it with the learned potential PET-OMat"}, "ground_state": {"method": "r²SCAN", "program": "dft", "energy_above_hull_meV_per_atom": 66}, "notes_on_the_results": {"notes": ["By their coarse meshes of k-points, the list's energies can be several meV off.", "The runs in the list of orders had another structure, spin state or filling of the orbitals than the ground state, so their energies don't measure the coupling of its spins.", "The crystal's relaxation began in space group R-3m with 6 atoms in the primitive cell, and didn't keep that symmetry.", "The crystal lies 66 meV per atom above another structure of this formula, one built by analogy with a form of BaNpO₄, in space group Pbcm.", "The magnetic order is undecided, since an order that lay near or below parallel spins in rougher runs has no final run on this structure. The values are for the lowest that has one.", "This is the lowest state found from nine collinear starts. The list's distances and energies, per Np, are from rougher runs with fewer k-points, on the structure to which parallel spins first relaxed. With the two compared states relaxed and with the full k-points, the best other state (spins opposed in 2/3 of the pairs at 3.91 Å, 2/3 at 6.55 Å and 2/3 at 6.78 Å) lies 4.3 meV per Np higher. In rougher runs, whose k-points may differ, another magnetic order lies only 3.4 meV per Np above the one that is given, and has a gap in r²SCAN that is about 0.4 eV wider. The list leaves out further states, from −45 up.", "Parallel spins gain 212 meV per Np by a distortion that changes the crystal's symmetry, to which an opposed order led. Much of that gain may come from another filling of the f orbitals, and not from the atoms' moves.", "Another order, which lay 46 meV per Np below parallel spins in the rougher runs, has no final run on this state's structure. So their lead may be smaller."]}}